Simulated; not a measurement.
{"property": "how strain changes a hop's barrier", "host": "rhombohedral LaAlO3", "formula": "LaAlO3", "defect": "an interstitial Ga", "symbol": "Ga_i", "method": "Plane-wave PAW DFT, in a supercell of 160 sites with one k-point away from Γ, Gaussian smearing of 0.01 eV and no symmetry, at 0 K and without vibrations, dispersion or spin–orbit coupling. The starts are the lowest form and the highest saddle of the lowest path for long-range travel that a search with elastic bands had found in r²SCAN, without strain and with an older build. r²SCAN relaxed the atoms to 0.005 eV/Å without strain, and to 0.01 at each strain of the series. The saddle, to twice those forces, came from a minimum-mode search that tested its curvature and order once but not its ends, and was mostly followed by relaxations across that mode and our own Newton steps along it. HSE06 and PBEsol each moved the atoms again, without strain. Each method has its own lattice and elastic constants, and its cutoff's middle is 570 eV in r²SCAN, 510 eV in HSE06 and 510 eV in PBEsol. Each relaxed cell was searched for lower electronic states. A strained one starts from the unstrained structure and magnetic order, so another form may come lower under strain. Dipoles come from the stress less the perfect supercell's, averaged over the defect's own symmetry. Charged formation energies have Kumagai and Oba's correction, with r²SCAN's static permittivity and its slope in the strain. Their dipoles take the band edge's own slope, in place of the program's estimated offset. A barrier is a plain difference of energies.", "known_error": "This kind missed its check against measurements. The main methods missed five measured migration volumes, all small, by 93% of their mean size on average. Only one was in a host with a gap, germanium, where r²SCAN has the right sign but over twice the size. No saddle's anisotropy was checked. A migration volume can depend on the supercell's size, mostly in oxides and Ge. In r²SCAN a larger supercell changed 13 of 77 migration volumes by over 10% and 0.5 Å³, with a median of 19% among those. Ten of them were among the 32 in oxides, and two among the five in Ge.", "definitions": "Strain and stress are positive in tension. The conventional cell's a lies along x and its b in the plane of x and y, and tensors are listed as xx, yy, zz, yz, xz and xy. The elastic dipole is minus the formation energy's slope in the strain, with the atoms' chemical potentials fixed. The relaxation volume is that energy's slope in the pressure, where 1 Å³ is 6.24 meV/GPa. It's the crystal's change of volume at a fixed number of sites. An atom's listed neighbours are only its nearest, and may leave out bonds that are over about a tenth longer. A charged defect's values depend on where its electrons go, and have the Fermi level tied to the valence band's top unless they name the conduction band. Where a strain splits either edge, dipoles and slopes take its mean. The barrier is the saddle's energy over the lowest form's, which needn't lie beside it, and leaves out the defect's formation. The migration dipole is the saddle's less the mean over the lowest form's orientations, and a positive migration volume means that pressure raises the barrier. Under biaxial strain the crystal is a film on the named plane with a free face, and under uniaxial stress a bar along the named direction with free sides, both by linear elasticity. Slopes are for the printed orientation under each equivalent plane or direction. The series takes at each sign the one that lowers the energy most, as if the defect could turn, and does so for the form and the saddle separately, so it gives the easiest copy of this hop, which needn't be enough for long-range travel. The barrier's slopes hold only while a strain splits the lowest form's orientations by less than kT.", "notes": ["This host's stress is far from linear in a strain of 1%, so its elastic constants, and the volumes and slopes that rest on them, are rough.", "The search for this path had a lower r²SCAN barrier in a larger supercell, so the barrier here, and any rate from it, probably depends on the cell's size.", "Another path's top lay within 0.15 eV of this saddle, and could come lower under strain.", "This charge needn't be the stable one at a given Fermi level.", "The series changes the barrier by more than the margin at which the search met another saddle on this path. No such rival was strained, so at the larger strains this needn't be the barrier to travel.", "The series has no value for the lowest form at a biaxial strain of -2% and a uniaxial strain of -1%, since the whole supercell distorted, so the strained host may not be stable around it.", "The series has no value for the saddle at a biaxial strain of -2%, since the whole supercell distorted, so the strained host may not be stable around it.", "The series has no value for the saddle at a uniaxial strain of +1%, since its run didn't finish."], "host_crystal": {"space_group": "R-3c", "a_b_c_Å": {"r²SCAN": [5.369, 5.369, 13.111], "HSE06": [5.359, 5.359, 13.07], "PBEsol": [5.354, 5.354, 13.05]}, "volume_per_atom_Å3": {"r²SCAN": 10.91, "HSE06": 10.83, "PBEsol": 10.8}, "bulk_modulus_GPa": {"r²SCAN": 200, "HSE06": 200, "PBEsol": 195}, "elastic_constants_in_r²SCAN_GPa": {"C11": 335, "C12": 164, "C13": 95, "C14": 47, "C24": -47, "C33": 427, "C44": 114, "C56": 47, "C66": 86}, "band_gap_eV": {"r²SCAN": 4.39, "HSE06": 5.46, "PBEsol": 3.94}, "gap_under_pressure_meV_per_GPa": {"r²SCAN": -5.9, "HSE06": -9.1, "PBEsol": -7.3}}, "lowest_form": {"charge": 1, "net_spin_μB": 0, "structure_in_r²SCAN": {"point_group_within_0.1_Å": "1", "in_words": "One Ga lies between the sites, with 4 O at 1.99 to 2.04 Å, 1 La at 2.47 Å and 1 La at 2.72 Å. One La has 4 O at 2.31 to 2.33 Å, 1 Ga at 2.47 Å, 4 O at 2.66 to 2.90 Å, 4 Al at 2.96 to 2.97 Å and 1 La at 3.04 Å, and lies 0.98 Å from a site of La, which in the perfect crystal has 12 neighbours at a mean 2.68 Å. The host's other largest moves are La by 0.41 Å and O by 0.35 Å.", "nearest_atoms_Å": ["La 0.89 -0.49 0.71", "Ga -0.89 0.49 -0.71", "O -1.37 -0.71 -2.21", "O -2.71 0.04 -0.02", "O -1.22 2.31 0.10", "O 0.17 1.52 -2.11", "O 3.07 -0.05 0.10", "O 0.32 -1.79 2.55", "O 1.60 0.80 2.49", "O 1.73 -2.61 0.24", "O -1.03 -2.26 0.17", "La -2.75 1.68 -2.27", "O 1.45 -0.97 -1.96", "O -1.16 0.54 2.29", "O 1.58 2.28 0.17", "Al 0.19 -3.31 1.28", "Al 2.99 -1.69 -0.99", "Al 0.19 -0.07 3.56", "Al 2.99 1.53 1.28", "La 3.05 -1.70 2.46"]}, "Bader_charges_and_volumes_in_r²SCAN": "Ga +1.06 e and 9.9 Å³; La +1.68 e and 16.0 Å³; the perfect host's Al +2.60 e and 3.0 Å³; the perfect host's La +2.14 e and 16.6 Å³; the perfect host's O -1.58 e and 11.6 Å³", "elastic_dipole_eV": {"r²SCAN": [28.5, 25.0, 32.4, -5.2, 8.4, -3.5], "HSE06": [28.1, 25.2, 33.0, -5.7, 8.4, -2.9], "PBEsol": [25.8, 24.6, 32.6, -4.2, 7.3, -1.3]}, "relaxation_volume_Å3": {"r²SCAN": 22.8, "HSE06": 23.0, "PBEsol": 22.6}, "relaxation_volume_with_the_Fermi_level_at_the_conduction_band_Å3": {"r²SCAN": 21.9, "HSE06": 21.5, "PBEsol": 21.4}}, "saddle": {"charge": 1, "net_spin_μB": 0, "structure_in_r²SCAN": {"point_group_within_0.1_Å": "1", "in_words": "One Ga lies between the sites, with 3 O at 1.86 to 1.96 Å, 1 Al at 2.26 Å and 1 La at 2.44 Å. The host's other largest moves are La by 0.89 Å, O by 0.51 Å, Al by 0.49 Å and O by 0.49 Å.", "nearest_atoms_Å": ["Ga 0.00 0.00 0.00", "O -0.38 1.78 -0.40", "O -1.71 -0.77 -0.14", "O -0.17 0.25 1.93", "Al -1.78 0.98 0.99", "La 2.05 -1.22 -0.48", "O 2.68 -3.40 -0.49"]}, "Bader_charges_and_volumes_in_r²SCAN": "Ga +0.84 e and 11.2 Å³", "elastic_dipole_eV": {"r²SCAN": [41.5, 30.5, 32.1, 6.3, -7.9, -10.9], "HSE06": [39.2, 31.0, 34.3, 6.1, -7.0, -9.0], "PBEsol": [36.6, 28.0, 35.7, 4.7, -7.7, -8.0]}, "relaxation_volume_Å3": {"r²SCAN": 27.8, "HSE06": 27.9, "PBEsol": 27.4}, "relaxation_volume_with_the_Fermi_level_at_the_conduction_band_Å3": {"r²SCAN": 26.9, "HSE06": 26.4, "PBEsol": 26.2}}, "hop": {"largest_moves_between_its_ends": "Ga by (1.0, 0.6, 1.7) Å and La by (-0.7, -0.4, -1.1) Å", "barrier_eV": {"r²SCAN": 1.05, "HSE06": 1.04, "PBEsol": 1.08}, "migration_dipole_eV": {"r²SCAN": [14.8, 3.8, -0.3, 6.3, -7.9, -10.9], "HSE06": [12.5, 4.3, 1.3, 6.1, -7.0, -9.0], "PBEsol": [11.4, 2.8, 3.2, 4.7, -7.7, -8.0]}, "migration_volume_Å3": {"r²SCAN": 5.0, "HSE06": 4.9, "PBEsol": 4.8}, "slopes_of_the_barrier": {"meV_per_%_of_biaxial_strain": {"(0 0 1)": {"r²SCAN": -187, "HSE06": -163, "PBEsol": -127}}, "meV_per_%_of_strain_under_uniaxial_stress": {"[1 0 0]": {"r²SCAN": -87, "HSE06": -61, "PBEsol": -46}, "[1 1 0]": {"r²SCAN": 82, "HSE06": 59, "PBEsol": 56}, "[0 1 0]": {"r²SCAN": -121, "HSE06": -106, "PBEsol": -59}}}, "classical_rates_with_an_assumed_prefactor_of_1e13_per_s": {"at_400_°C": {"log10_of_hops_per_s": {"r²SCAN": 5.2, "HSE06": 5.2, "PBEsol": 4.9}, "factor_at_1_GPa_of_pressure": {"r²SCAN": 0.58, "HSE06": 0.59, "PBEsol": 0.6}, "range_of_the_methods_in_decades": 0.3}}}, "agreement_of_the_methods": "Each of the defect's volumes and slopes has 3 methods. Of the 9 that aren't close to zero, they agree on every sign, and their range is a median 4% of the largest size.", "series_in_r²SCAN": {"hydrostatic_pressure": {"volume_change_%": [-1.5, 0.0, 1.5], "pressure_GPa": [3.11, 0.0, -2.89], "lowest_form": {"mean_distance_from_Ga_to_its_4_nearest_O_Å": [2.0, 2.01, 2.02]}, "saddle": {"mean_distance_from_Ga_to_its_3_nearest_O_Å": [1.891, 1.901, 1.908]}, "barrier_eV": [1.141, 1.047, 0.953]}, "biaxial_strain_on_(0 0 1)": {"strain_%": [-2.0, -1.0, 0.0, 1.0, 2.0], "stress_GPa": [-9.87, -4.75, 0.0, 4.41, 8.51], "volume_change_per_unit_strain": 1.56, "lowest_form": {"mean_distance_from_Ga_to_its_4_nearest_O_Å": [null, 2.001, 2.01, 2.024, 2.043]}, "saddle": {"mean_distance_from_Ga_to_its_3_nearest_O_Å": [null, 1.893, 1.901, 1.902, 1.906]}, "barrier_eV": [null, 1.255, 1.047, 0.86, 0.648]}, "uniaxial_stress_along_[1 0 0]_unless_another_is_named": {"strain_%": [-1.0, 0.0, 1.0], "stress_GPa": [-2.92, 0.0, 3.09], "volume_change_per_unit_strain": 0.35, "lowest_form": {"direction": [null, null, "[0 1 0]"], "mean_distance_from_Ga_to_its_4_nearest_O_Å": [null, 2.01, 2.01]}, "saddle": {"direction": ["[1 1 0]", null, null], "mean_distance_from_Ga_to_its_3_nearest_O_Å": [1.903, 1.901, null]}, "barrier_eV": [null, 1.047, null]}}, "run_times": ["r²SCAN relaxation and search for lower states of the perfect supercell, in the DFT code (160 atoms): 339 s on 8 vCPUs (AMD EPYC).", "r²SCAN relaxation and search for lower states, in the DFT code (161 atoms): 312 s on 8 vCPUs (AMD EPYC 9755).", "r²SCAN relaxations and searches for lower states under strain of the perfect supercell, in the DFT code, 4 runs (160 atoms): 477 to 950 s each on 8 vCPUs (AMD EPYC).", "r²SCAN relaxations and searches for lower states under strain, in the DFT code (161 atoms): 2,006 s on 8 vCPUs (AMD EPYC 9755).", "r²SCAN saddle search and search for lower states, in the DFT code (161 atoms): 1,141 s on 8 vCPUs (Intel Xeon).", "r²SCAN saddle searches and searches for lower states under strain, in the DFT code (161 atoms): 7,251 s on 8 vCPUs (AMD EPYC 9755).", "HSE06 relaxation and search for lower states of the perfect supercell, in the DFT code (160 atoms): 37 s on one H200.", "HSE06 relaxation and search for lower states, in the DFT code (161 atoms): 32 s on one H100.", "HSE06 saddle search and search for lower states, in the DFT code (161 atoms): 98 s on one H100.", "PBEsol relaxation and search for lower states of the perfect supercell, in the DFT code (160 atoms): 165 s on 8 vCPUs (AMD EPYC).", "PBEsol relaxation and search for lower states, in the DFT code (161 atoms): 173 s on 8 vCPUs (AMD EPYC 9755).", "PBEsol saddle search and search for lower states, in the DFT code (161 atoms): 201 s on 8 vCPUs (AMD EPYC 9755)."]}